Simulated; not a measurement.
{"formula": "C12H10CdCl2N2O6", "space_group": "P2_1/c", "property": "orbital make-up of the electronic states", "method": {"name": "r²SCAN+rVV10, with Löwdin's projections of the states", "program": "our DFT code", "known_error": "In our tests on 61 crystals, our DFT code and VASP agreed within 0.05 eV on a centre and 1 point on a share nine times in ten, but another choice of orbitals often changes a share by 10 to 60% of itself, and typically moves a centre by 0.1 eV, or by 0.3 for an early metal's d and 0.7 for a metal's p."}, "notes": ["Our DFT code projects the states on free atoms' orbitals, made orthogonal by Löwdin's method, and our own script averages over energy, so counts and shares are approximate.", "A shell's centre is the mean energy of the middle 80% of its filled states, over all its element's atoms, and its marks are the means around their 10% and 90% points. Its count includes its share of the bonds, so a formally empty shell has one too.", "What a shell has below the lowest energy that is counted, as in the 2s bands of N, O and F, is left out, so its count can be short.", "In our tests against measurement (in arXiv:1505.05245 and arXiv:2007.11150), r²SCAN put the d states of Zn and Cd 1.6 to 3.2 eV too high.", "Energies are from the valence-band top, and states are counted down to −12 eV, or −17 for Cd 4d. A shell may have gaps between its marks, so its centre is a mean and needn't be a level. Weight in a distant band can pull a mark far out, and the centre too.", "The shares of the highest filled and the lowest empty state are means over any states that are degenerate with them. Those within 0.3 eV can differ, since a flatter band nearby can outweigh that state.", "The rest of the states lies in shells that aren't named, such as most elements' outer s, or in no orbital, as between the atoms. Most metals' empty p shells aren't projected on, so their neighbours' counts and shares take in part of that weight.", "The remaining notes are on the crystal's structure and ground state.", "The gap in r²SCAN+rVV10 is typically 20 to 30% too narrow, by our tests."], "values": {"filled_shells": {"N 2p": {"electrons_per_atom": 3.6, "centre_eV": -3.98, "lower_mark_eV": -9.2, "upper_mark_eV": -0.8}, "H 1s": {"electrons_per_atom": 0.6, "centre_eV": -6.02, "lower_mark_eV": -9.3, "upper_mark_eV": -3.2}, "Cd 4d": {"electrons_per_atom": 10.0, "centre_eV": -5.89, "lower_mark_eV": -6.7, "upper_mark_eV": -4.1}, "C 2p": {"electrons_per_atom": 2.6, "centre_eV": -5.0, "lower_mark_eV": -9.8, "upper_mark_eV": -0.9}, "O 2p": {"electrons_per_atom": 4.9, "centre_eV": -3.04, "lower_mark_eV": -7.2, "upper_mark_eV": -0.4}, "Cl 3p": {"electrons_per_atom": 5.0, "centre_eV": -2.72, "lower_mark_eV": -6.0, "upper_mark_eV": -0.6}}, "shares_within_0.3_eV_of_the_valence_band_top_percent": {"O 2p": 36, "C 2p": 33, "Cl 3p": 14, "N 2p": 10, "Cd 4d": 3, "H 1s": 1, "the rest": 4}, "shares_within_0.3_eV_of_the_conduction_band_bottom_percent": {"C 2p": 73, "N 2p": 11, "O 2p": 10, "the rest": 4}, "shares_of_the_highest_filled_state_percent": {"O 2p": 39, "N 2p": 26, "C 2p": 15, "Cd 4d": 7, "Cl 3p": 3, "H 1s": 2, "the rest": 7}, "shares_of_the_lowest_empty_state_percent": {"C 2p": 72, "N 2p": 13, "O 2p": 8, "the rest": 5}}, "structure": {"cell": {"a": 5.531, "b": 9.171, "c": 15.046, "beta": 104.8}, "sites": [["N", "4e", 0.1755, 0.1924, 0.1003], ["H", "4e", 0.0585, 0.6374, 0.3179], ["H", "4e", 0.2787, 0.6976, 0.6031], ["H", "4e", 0.4161, -0.0074, 0.771], ["H", "4e", 0.4246, 0.2343, 0.5272], ["H", "4e", 0.5054, 0.6138, 0.5793], ["Cd", "2a", 0, 0, 0], ["C", "4e", 0.0591, 0.1682, 0.8192], ["C", "4e", 0.085, 0.2122, 0.1735], ["C", "4e", 0.1684, 0.178, 0.7377], ["C", "4e", 0.3504, 0.2157, 0.5863], ["C", "4e", 0.3485, 0.0814, 0.7237], ["C", "4e", 0.4372, 0.1011, 0.6462], ["O", "4e", 0.1331, 0.7402, 0.683], ["O", "4e", 0.174, 0.086, 0.8852], ["O", "4e", 0.3356, 0.6506, 0.5524], ["Cl", "4e", 0.338, 0.0138, 0.3758]], "relaxed_in": "r²SCAN+rVV10", "starting_structure": "a measured one from the Crystallography Open Database"}, "ground_state": {"method": "r²SCAN+rVV10", "program": "our DFT code", "energy_above_hull_meV_per_atom": 245, "magnetic_order": "none"}, "run_times": {"this_property": ["Our DFT code, r²SCAN+rVV10 single point with density of states (66 atoms, 45 k-points, 240-point k-mesh for the density of states): 1.9 min on 16 vCPUs (AMD EPYC)."]}}